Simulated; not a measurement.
{"formula": "TiSnF6", "space_group": "C2/m", "property": "relaxed structure and formation energy", "method": {"name": "r²SCAN", "program": "dft", "known_error": "On oxides and halides in our tests, it missed measured formation enthalpies by 0.07 eV per atom and volumes by 1% on average. Its competing phases and elements may have used any of our builds. Put on one zero, their energies agreed within 0.13 meV per atom in nine of ten, but about one magnetic run in fifty ended in another state."}, "notes": ["The values with spin–orbit coupling rest on a further run, with no atom moved. All the others leave it out.", "The hull is built from a list of measured and predicted phases of these elements, in the same method. Most of those were relaxed by a learned potential and then loosely by DFT, which in a few left the potential's cell as it was.", "In our tests the cohesive energies of 22 transition metals missed by 0.4 eV per atom on average, and a compound carries its elements' errors in proportion.", "A label such as F1 counts that element's sites, in the structure's order.", "The formation energy is relative to ω-Ti (lower in r²SCAN than its usual form), grey Sn and F₂ molecules.", "The gap of a halide in r²SCAN is typically 25 to 35% too narrow, by our tests."], "caution": "Some of these results are doubtful; see the notes after them.", "values": {"formation_energy_eV_per_atom": -3.165, "energy_above_hull_meV_per_atom": 45, "cohesive_energy_eV_per_atom": 4.82, "band_gap_eV": 2.7, "gap_is_direct": false, "least_direct_gap_eV": 2.76, "density_g_per_cm3": 3.33, "volume_Å3_per_atom": 17.5, "magnetic_order": "none", "formation_energy_with_spin_orbit_eV_per_atom": -3.159, "band_gap_with_spin_orbit_eV": 2.69, "least_direct_gap_with_spin_orbit_eV": 2.74, "dimensions_of_bonding": 3, "is_polar": false, "nearest_neighbours_Å": {"Ti–F": 1.88, "Sn–F": 2.39}, "neighbours": {"Ti": "6 F at 1.88 Å [TiF₆ octahedron]", "Sn": "6 F (4 at 2.39 and 2 at 2.40 Å) [SnF₆ octahedron]", "F1": "1 Ti at 1.88 Å and 1 Sn at 2.40 Å (Ti–F–Sn 142°)", "F2": "1 Ti at 1.88 Å and 1 Sn at 2.39 Å (Ti–F–Sn 155°)"}, "lowest_mixture_of_other_formulas": [{"formula": "TiSn2F8", "space_group": "C2/m", "share_of_atoms": 0.688, "formation_energy_eV_per_atom": -2.983, "structure_is_from": "Alexandria"}, {"formula": "TiF4", "space_group": "Pnma", "share_of_atoms": 0.312, "formation_energy_eV_per_atom": -3.623, "structure_is_from": "the Materials Project"}], "energy_above_that_mixture_meV_per_atom": 18}, "structure": {"cell": {"a": 9.772, "b": 6.036, "c": 5.734, "beta": 124.14}, "sites": [["Ti", "2a", 0, 0, 0], ["Sn", "2d", 0, 0.5, 0.5], ["F", "4i", 0.2185, 0, 0.0991], ["F", "8j", 0.056, 0.2195, 0.2712]], "relaxed_in": "r²SCAN", "before_relaxation": {"source": "a calculated one from the Alexandria database", "space_group": "C2/m", "cell": {"a": 7.465, "b": 6.586, "c": 5.254, "beta": 111.19}, "sites": [["Ti", "2a", 0, 0, 0], ["Sn", "2d", 0, 0.5, 0.5], ["F", "4i", 0.2588, 0, 0.026], ["F", "8j", 0.0692, 0.2011, 0.2775]]}}, "notes_on_the_results": {"notes": ["DFT reaches this structure both by itself and after a learned potential has taken the relaxation's first steps. No distortion of lower symmetry was looked for, except any that an order of spins or orbitals brings, so the crystal may be unstable against one.", "The crystal's relaxation moved far from the starting structure.", "Through its 6 F, Ti shares corners with 6 Sn. Through its 6 F, Sn shares corners with 6 Ti.", "The crystal lies 45 meV per atom above another structure of this formula, one from our own calculations in space group P-1. That structure has a formation energy of −3.209 eV per atom and 15.1 Å³ per atom, and is listed with 16 atoms in its primitive cell. On its own mesh of k-points, that structure's gap is 2.9 eV in r²SCAN.", "No moments survive from a start with parallel spins.", "The band gap is indirect, from the zone-boundary point k = (0.5, 0.5, 0) to the zone-boundary point k = (1, 0, −0.5). The least direct gap lies at the zone-boundary point k = (1, 0, −0.5). Here k is in the reciprocal axes of the conventional cell."]}, "run_times": {"relaxation_and_ground_state": ["The learned potential PET-MAD, first guess at the structure, which DFT may not use (8 atoms): 15 s on 4 vCPUs (AMD EPYC).", "r²SCAN single point, 4 runs (8 atoms): from 4 s (48 k-points) to 9 s (288 k-points) on 4 vCPUs (AMD EPYC), summing to 24 s.", "r²SCAN relaxation, 3 runs (8 atoms): from 5 s (48 k-points, 2 steps) to 11 s (48 k-points, 11 steps) on 4 vCPUs (AMD EPYC), summing to 26 s.", "r²SCAN single point with band energies, 2 runs (8 atoms, 4×4×4 k-mesh): 6 s (bands at 40 k-points) and 9 s (bands at 135 k-points) on 4 vCPUs (AMD EPYC).", "r²SCAN+SOC single point with band energies (8 atoms, 48 k-points, bands at 9 k-points): 8 s on 4 vCPUs (AMD EPYC).", "Together these used 5.9 vCPU-minutes."]}}